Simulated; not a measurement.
{"formula": "Ti4Sn2CO", "space_group": "P-3m1", "property": "orbital make-up of the electronic states", "method": {"name": "r²SCAN, with Löwdin's projections of the states", "program": "our DFT code", "known_error": "In our tests on 61 crystals, our DFT code and VASP agreed within 0.05 eV on a centre and 1 point on a share nine times in ten, but another choice of orbitals often changes a share by 10 to 60% of itself, and typically moves a centre by 0.1 eV, or by 0.3 for an early metal's d and 0.7 for a metal's p."}, "notes": ["Our DFT code projects the states on free atoms' orbitals, made orthogonal by Löwdin's method, and our own script averages over energy, so counts and shares are approximate.", "A shell's centre is the mean energy of the middle 80% of its filled states, over all its element's atoms, and its marks are the means around their 10% and 90% points. Its count includes its share of the bonds, so a formally empty shell has one too.", "What a shell has below the lowest energy that is counted, as in the 2s bands of N, O and F, is left out, so its count can be short.", "Energies are from the Fermi level, and states are counted down to −12 eV, or −17 for Sn 5s. A shell may have gaps between its marks, so its centre is a mean and needn't be a level. Weight in a distant band can pull a mark far out, and the centre too.", "Densities of states are of both spins, and are converged to about 5%, except beside narrow peaks and in dips. Those at the Fermi level are averaged over about 0.1 eV, so beside a steep edge they take in its tail.", "The rest of the states lies in shells that aren't named, such as most elements' outer s, or in no orbital, as between the atoms. Most metals' empty p shells aren't projected on, so their neighbours' counts and shares take in part of that weight.", "These states are calculated without spin–orbit coupling, which would split Sn 5p."], "structure": {"cell": {"a": 3.2, "c": 13.319}, "sites": [["Ti", "2d", "1/3", "2/3", 0.0826], ["Ti", "2d", "1/3", "2/3", 0.4253], ["Sn", "2d", "1/3", "2/3", 0.7449], ["C", "1a", 0, 0, 0], ["O", "1b", 0, 0, 0.5]], "relaxed_in": "r²SCAN", "starting_structure": "a calculated one from the Open Quantum Materials Database"}, "values": {"filled_shells": {"Ti 3d": {"electrons_per_atom": 2.9, "centre_eV": -2.4, "lower_mark_eV": -7.2, "upper_mark_eV": -0.3}, "Sn 5s": {"electrons_per_atom": 1.4, "centre_eV": -7.88, "lower_mark_eV": -10.7, "upper_mark_eV": -3.6}, "Sn 5p": {"electrons_per_atom": 2.9, "centre_eV": -3.59, "lower_mark_eV": -8.2, "upper_mark_eV": -1.4}, "C 2p": {"electrons_per_atom": 3.4, "centre_eV": -3.68, "lower_mark_eV": -5.0, "upper_mark_eV": -2.8}, "O 2p": {"electrons_per_atom": 4.9, "centre_eV": -7.98, "lower_mark_eV": -8.7, "upper_mark_eV": -7.1}}, "states_at_the_fermi_level_per_eV_per_atom": 0.6, "mean_states_per_eV_per_atom_in_ranges_from_the_fermi_level": {"−1.5 to 0 eV": 0.44, "−0.3 to 0 eV": 0.55, "0 to 0.3 eV": 0.67, "0 to 1.5 eV": 0.77}, "shares_at_the_fermi_level_percent": {"Ti 3d": 82, "Sn 5p": 9, "O 2p": 3, "Sn 5s": 2, "C 2p": 1, "the rest": 4}, "states_at_the_fermi_level_per_eV_per_atom_of_its_element": {"Ti 3d": 0.98, "Sn 5s": 0.038, "Sn 5p": 0.22, "C 2p": 0.065, "O 2p": 0.12}}, "ground_state": {"method": "r²SCAN", "program": "our DFT code", "energy_above_hull_meV_per_atom": 100, "magnetic_order": "none"}, "notes_on_the_results": {"notes": ["Within 1.5 eV of the Fermi level the density of states, per eV and atom and averaged over about 0.1 eV, is highest (0.97) at +1.05 eV. Within 1.5 eV of the Fermi level it is lowest (0.34) at −1.15 eV."]}, "run_times": {"this_property": ["Our DFT code, r²SCAN single point with density of states (8 atoms, 507 k-points, 2,880-point k-mesh for the density of states): 15 s on 16 vCPUs (Intel Xeon)."]}}